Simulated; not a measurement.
{"film": "amorphous Ga₂O₃", "defect": "an oxygen vacancy", "method": "Plane-wave PAW DFT in VASP 6.6.1, with the potentials In_d, Ga_d_GW, Zn, O and H, at 450 eV, in a periodic amorphous cell of about 72 metal atoms, made self-consistent at the one k-point (¼, ¼, ¼). Each run begins with a rough one in PBEsol, which in a charged cell gives a BRMIX warning, as it starts from neutral atoms. Every run is a single point at a structure that r²SCAN relaxed in our DFT code, in a cell that a learned potential had quenched. A defect's structure is a minimum from a search about one site. It needn't be the lowest there, nor its charge the stable one. The cell has one defect for about 100 O, and a uniform background cancels any charge. Its O are matched to the perfect film's by the least movement, which also names any vacant site, and a distance from the defect is from the nearest of that site and its H. r²SCAN and LAK are meta-GGAs, and HSE06 is a screened hybrid. A shift is a core electron's binding energy, as XPS sees it, less its element's mean in the perfect cell. An initial-state shift has no hole, and is that of the depth of r²SCAN's 1s level, for the metals too. A shift with the hole comes from the cost in total energy of taking an electron from one atom's O 1s, In 3d, Ga 2p or Zn 2p shell and out of the cell, while the valence electrons relax, without spin, and the atoms and the other core electrons are held. That cost less the 1s level's depth is set against its mean over eight O, or two atoms of that metal, drawn at random from the perfect cell, and the difference is added to the initial-state shift. A defect's cell is aligned with the perfect one on the levels of the half of the atoms that lie furthest from the defect. The atoms described are any hydroxyl's O, the nearest metal to any H on metal and, where electrons are trapped, the nearby metal or pair of metals whose spheres gain most s electrons in r²SCAN. Beside an H, those must also match the metals that hold the electrons in our DFT code. If that leaves no O or no metal, the most changed one is added, which is that within 4 Å whose 1s level the defect moves most, up or down. In, Ga and Zn count as bonded to O within 2.65, 2.35 and 2.5 Å, and to H within 2.45, 2.2 and 2.25, and H to O within 1.3.", "film's_making": "The film is modelled by 8 cubic, periodic and stoichiometric cells of 180 atoms, with no surface and no hydrogen of their own. A learned potential cooled each from a melt, at 10 K/ps from 1,900 to 700 K, at no pressure. r²SCAN relaxed the cells to zero pressure, though a cube keeps a shear stress of about 1 GPa, and aged them: it put a vacancy (neutral, and +2) or a proton at each O, or a hydride beside each metal atom, relaxed, undid that and relaxed again, and kept any form that was over 0.04 eV lower with no O–O or metal–metal bond. A wider search can still find lower ones. A sputtered or ALD film isn't made so, and its structure may differ.", "known_errors": "An initial-state shift can have the wrong sign beside a defect: in our first 450 or so defects, r²SCAN's hole added 0.4 to 1.0 eV at a hydroxyl, and took 0.3 to 1.0 eV from a metal with trapped electrons, 0.2 ± 0.1 from a hydride's metal and 0.1 ± 0.2 from an O beside a vacancy. Beside a charged defect that was alone, with no free carriers, the shifts would be roughly 0.2 eV higher for each positive charge and lower for each negative one, which can be 100% of them, and that isn't added. The few drawn atoms leave the zero of the shifts with a hole unsure by about 0.04 eV, or 8% of a shift of 0.5 eV. In five defects' cells, a cutoff of 600 eV or four k-points moved r²SCAN's shifts by at most 0.01 eV, or 2% of their mean size. Between gases, such shifts were within about 5% of those of PySCF with all electrons, though each metal had only two or three gases. No larger cell was tried, and no second code has repeated a film.", "lab_check": "Against hydroxyls' measured O 1s shifts in eight crystalline hydroxides and oxyhydroxides, r²SCAN's were 14% (0.16 eV) off on average, mostly too small, which passes our bar of 25%. LAK's and HSE06's were 12% off. In amorphous InGaZnO₄, ZnGa₂O₄ and ZnAl₂O₄, seven separations of O 1s from a metal's line, less the same in that metal's own oxide, were 92% (0.23 eV) off in r²SCAN, which misses that bar, though the sources themselves scatter by 0.1 to 0.3 eV. The shifts of metal–metal bonds in GaSe and InSe had the right sign and were 33% too small, but are too few for a test. No shift at a vacancy or a hydride was checked.", "series": "XPS shifts: oxygen vacancies in amorphous Ga₂O₃", "cell": {"name": "cell 1, site 178", "atoms_with_no_defect": "Ga72 O108", "side_Å": 12.95, "film's_density_g/cm³": 5.26}, "charge": "+2", "metals_about_the_vacant_site_in_the_perfect_film": "Ga3", "atoms_within_4_Å_of_the_defect_or_described_below,_by_their_numbers_in_this_cell,_xyz_in_Å": "the vacant site: 0.00 0.00 0.00; O 94: -1.25 1.16 -0.95; Ga 58: -1.34 1.63 0.77; Ga 6: -1.35 -0.36 -1.89; O 95: 0.06 -1.55 -1.98; Ga 26: 2.22 -1.09 1.03; O 114: -0.56 1.21 2.41; O 122: 2.97 0.47 0.14; O 157: -2.26 -1.76 -1.11; O 127: 2.09 0.12 2.50; O 148: 2.38 -2.26 -0.49; Ga 49: -0.89 -3.05 -1.30; O 109: 1.30 -2.48 2.04; Ga 12: 1.87 -1.88 -2.25; O 116: -0.90 3.36 0.30; O 102: 2.53 -0.12 -2.60; O 141: 0.40 2.36 -2.82; Ga 17: -0.77 3.34 -1.60; O 98: -0.36 -3.80 0.25; Ga 11: 1.00 1.41 3.48; O 177: -2.92 2.00 1.69", "atoms": [{"line": "O 1s of atom 157", "is": "the most changed O within 4 Å", "neighbours_(and_how_many_O_each_metal_has)": "Ga at 1.82 Å (5 O), Ga at 1.84 Å (4 O), Ga at 1.89 Å (4 O)", "from_the_defect_Å": 3.07, "in_the_perfect_film": "Ga at 1.81 Å (5 O), Ga at 1.84 Å (4 O), Ga at 1.88 Å (5 O)", "moved_from_there_Å": 0.09, "initial-state_shift_in_r²SCAN_eV": 0.18, "of_which_the_change_from_the_perfect_film_eV": 0.38, "shift_with_the_hole_eV": {"r²SCAN": 0.37, "LAK": 0.38, "HSE06": 0.39}}, {"line": "Ga 2p of atom 6", "is": "the most changed metal within 4 Å", "neighbours": "O at 1.78, 1.84, 1.85 and 1.86 Å; nearest metal Ga at 2.80 Å", "from_the_defect_Å": 2.35, "in_the_perfect_film": "O at 1.85, 1.88, 1.90, 2.00 and 2.02 Å; nearest metal Ga at 2.77 Å", "moved_from_there_Å": 0.37, "initial-state_shift_in_r²SCAN_eV": 0.11, "of_which_the_change_from_the_perfect_film_eV": 0.23, "shift_with_the_hole_eV": {"r²SCAN": 0.19, "LAK": 0.16, "HSE06": 0.19}}], "other_atoms_within_4_Å": {"columns": "the atom (and its neighbours), its distance from the defect in Å, its initial-state shift in r²SCAN, and the change in that from the perfect film, in eV", "rows": ["O 94 (Ga3) 1.95 0.19 0.32", "Ga 58 (4 O, was 5 O) 2.25 0.10 0.21", "O 95 (Ga3) 2.52 0.09 0.16", "Ga 26 (5 O) 2.67 0.03 -0.14", "O 114 (Ga3) 2.75 0.24 0.35", "O 122 (Ga3) 3.02 -0.26 0.07", "O 127 (Ga3, was Ga4) 3.26 -0.15 -0.10", "O 148 (Ga3) 3.32 0.07 -0.02", "Ga 49 (4 O) 3.43 0.07 0.13", "O 109 (Ga3) 3.47 0.45 0.24", "Ga 12 (5 O) 3.48 0.01 -0.01", "O 116 (Ga3) 3.49 -0.19 -0.09", "O 102 (Ga3) 3.63 0.07 0.11", "O 141 (Ga3) 3.70 0.62 -0.02", "Ga 17 (5 O) 3.79 0.17 0.19", "O 98 (Ga3) 3.82 0.03 0.04", "Ga 11 (5 O) 3.88 0.25 0.00", "O 177 (Ga3) 3.93 0.20 0.34"]}, "initial-state_shifts_in_r²SCAN_of_the_cell's_107_O": {"mean_change_from_the_perfect_film_of_the_13_within_4_Å_eV": 0.14, "greatest_eV": {"here": 0.78, "at_the_same_sites_in_the_perfect_film": 0.75}, "number_over_+0.8_eV": {"here": 0, "at_the_same_sites_in_the_perfect_film": 0}}, "rough_addition_to_the_shifts_beside_the_defect_if_it_were_alone,_with_no_background_or_free_carriers,_as_a_point_charge_in_the_film's_calculated_static_permittivity_eV": 0.46, "mean_seconds_for_one_hole_on_16_vCPUs,_with_the_last_two_starting_from_r²SCAN's_orbitals": {"the start in PBEsol": 347, "r²SCAN": 486, "LAK": 522, "HSE06": 3029}, "run_times": ["r²SCAN ground state, with core levels and field gradients, in VASP, 2 runs (179 to 180 atoms): 492 to 551 s each on 16 vCPUs (AMD EPYC).", "single points with a core hole in r²SCAN, then LAK, then HSE06, in VASP, 2 runs (179 atoms): 4,380 to 4,390 s each on 16 vCPUs (AMD EPYC).", "LAK ground state, with core levels and field gradients, in VASP (179 atoms): 758 s on 16 vCPUs (AMD EPYC).", "HSE06 ground state, with core levels and field gradients, in VASP (179 atoms): 3,303 s on 16 vCPUs (Intel Xeon)."]}